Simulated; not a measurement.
{"formula": "Sc2Au2Sn", "space_group": "P4/mbm", "property": "Raman spectrum", "method": {"name": "harmonic modes at Γ, from force constants by perturbation theory in r²SCAN", "program": "The DFT code, with our own scripts for the modes and their symmetries", "known_error": "In our tests on 8 metals, half of 23 measured Raman lines were met within 2.1%, but three were 13 to 15% off."}, "notes": ["The lines' areas aren't calculated.", "The k-points can move a metal's low modes far: in our tests a denser mesh raised one by half in one metal, and made a large imaginary one real in another.", "The values leave out spin–orbit coupling.", "The remaining notes are on the crystal's structure and ground state.", "A real form can lie above another if it is made at high pressure or temperature. DFT can also misrank two forms, as r²SCAN puts rutile above anatase, and hcp Co above bcc."], "caution": "Some of these results are doubtful; see the notes after them.", "values": {"lines_allowed_by_symmetry": 8, "strongest_line_cm-1": null, "strongest_line_percent_of_area": null, "strongest_line_efficiency_1e-9_per_cm_per_sr": null, "total_efficiency_1e-9_per_cm_per_sr": null, "lines": [{"frequency_cm-1": 61, "symmetry": "B1g", "kinetic_energy_and_motion": "Au 78%, Sc 22%"}, {"frequency_cm-1": 65, "symmetry": "Eg", "kinetic_energy_and_motion": "Au 96%"}, {"frequency_cm-1": 112, "symmetry": "A1g", "kinetic_energy_and_motion": "Au 84%, Sc 16%"}, {"frequency_cm-1": 140, "symmetry": "B1g", "kinetic_energy_and_motion": "Sc 78%, Au 22%"}, {"frequency_cm-1": 142, "symmetry": "B2g", "kinetic_energy_and_motion": "Au 100%"}, {"frequency_cm-1": 170, "symmetry": "Eg", "kinetic_energy_and_motion": "Sc 96%"}, {"frequency_cm-1": 223, "symmetry": "A1g", "kinetic_energy_and_motion": "Sc 84%, Au 16%"}, {"frequency_cm-1": 245, "symmetry": "B2g", "kinetic_energy_and_motion": "Sc 100%"}], "optical_modes_by_where_symmetry_allows_them": {"Raman": "2A1g + 2B1g + 2B2g + 2Eg", "infrared": "2A2u + 5Eu", "neither Raman nor infrared": "A1u + 2A2g + 2B1u"}}, "structure": {"cell": {"a": 7.608, "c": 3.516}, "sites": [["Sc", "4g", 0.1671, 0.6671, 0], ["Au", "4h", 0.3701, 0.8701, 0.5], ["Sn", "2b", 0, 0, 0.5]], "relaxed_in": "r²SCAN", "starting_structure": "a calculated one from the Materials Project"}, "ground_state": {"method": "r²SCAN", "program": "dft", "energy_above_hull_meV_per_atom": 50, "magnetic_order": "none"}, "notes_on_the_results": {"notes": ["In r²SCAN the crystal has no gap, so any laser would be in resonance.", "Its harmonic spectrum, by frozen waves, has a mode of 55i cm⁻¹ at R, so the crystal may distort at 0 K, and all of this is for the undistorted structure.", "The remaining notes are on the crystal's structure and ground state.", "Another structure of this formula, one from the Materials Project in space group P4_2/mnm, lies 17 meV per atom below the crystal."]}, "run_times": {"this_property": ["r²SCAN DFPT Γ-point phonons with their ground state (10 atoms, 448 k-points): 14 min on 16 vCPUs (Intel Xeon)."]}}